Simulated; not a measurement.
{"formula": "C20H14N2O8", "space_group": "P-1", "property": "point defect", "of": {"defect": "F on O's site", "site": ["O", "2i", 0.005, 0.8409, 0.1117]}, "method": {"name": "r²SCAN+rVV10 supercell at one k-point, searched from several starting structures in PBEsol, relaxed in VASP, given its energies by single points in our DFT code, corrected for its size, and set against HSE06's band edges", "program": "VASP 6.6.1 for the supercells' structures, with our DFT code for their energies, our DFT code for the band edges and the permittivity, and pydefect 0.10.1 for the correction", "known_error": "Twenty donors' levels were 0.15 eV from measured ones on average, but the seven deeper than 0.1 eV were 0.4 off and the worst 1.4; formation energies were 0.5 eV off for Schottky and Frenkel pairs, nearly all in halides, and a like calculation of neutral oxygen vacancies was 0.8 eV off. All those tests but the oxygen vacancies' had VASP's energies for the supercells, and not our DFT code's. The cells weren't relaxed again in our DFT code, which would usually change the energies only slightly."}, "notes": ["Only the nearest neighbours are listed, so longer bonds may be left out."], "caution": "Some of these results are doubtful; see the notes after them.", "values": {"host_band_gap_eV": 2.29, "stable_charges": [1, 0], "further_charges_may_be_stable": true, "transition_levels": [{"charges": "+1/0", "above_valence_band_eV": null, "below_conduction_band_eV": null}], "formation_energy_with_fermi_level_at_valence_band_top_eV": {"+1": -0.12, "0": null}, "formation_energy_with_fermi_level_in_mid_gap_eV": null, "growth_for_these_energies": {"chemical_potentials_from_elements_at_0_K_eV": {"F": -3.05, "O": -2.08}, "in_equilibrium_with": ["the phases into which the crystal would decompose, in its place", "elemental C", "solid H₂O from the Materials Project", "solid NH₄HCO₃ from the Materials Project", "solid CO₂ from the Materials Project", "solid (H₃O)F from the Materials Project"]}}, "structure": {"cell": {"a": 3.629, "b": 10.012, "c": 12.196, "alpha": 67.95, "beta": 83.53, "gamma": 84.18}, "sites": [["C", "2i", 0.034, 0.2123, 0.2861], ["C", "2i", 0.0462, 0.659, 0.321], ["C", "2i", 0.0966, 0.9774, 0.4589], ["C", "2i", 0.1134, 0.7295, 0.1888], ["C", "2i", 0.1142, 0.29, 0.1677], ["C", "2i", 0.1684, 0.0673, 0.3347], ["C", "2i", 0.2879, 0.5373, 0.3171], ["C", "2i", 0.3677, 0.6018, 0.1907], ["C", "2i", 0.3788, 0.0071, 0.2588], ["C", "2i", 0.4502, 0.0898, 0.1403], ["H", "2i", 0.015, 0.4016, 0.1253], ["H", "2i", 0.1345, 0.7344, 0.6615], ["H", "2i", 0.2092, 0.8664, 0.4832], ["H", "2i", 0.2754, 0.3869, 0.4774], ["H", "2i", 0.3796, 0.2961, 0.0092], ["H", "2i", 0.3846, 0.9501, 0.9219], ["H", "2i", 0.4926, 0.8962, 0.2929], ["O", "2i", 0.005, 0.8409, 0.1117], ["O", "2i", 0.1418, 0.3043, 0.6015], ["O", "2i", 0.4095, 0.4147, 0.3936], ["O", "2i", 0.4344, 0.4323, 0.8861], ["N", "2i", 0.3186, 0.2281, 0.0985]], "relaxed_in": "r²SCAN+rVV10", "starting_structure": "a measured one from the Crystallography Open Database"}, "ground_state": {"method": "r²SCAN+rVV10", "program": "our DFT code", "energy_above_hull_meV_per_atom": 295, "magnetic_order": "none"}, "notes_on_the_results": {"notes": ["Charges from +1 to −1 were calculated, in a supercell of 132 atoms whose images lie 10.9 Å apart. There, at one mean-value k-point, away from Γ, VASP relaxed eleven defect structures with PBEsol, and then, with r²SCAN+rVV10, the best at each charge that the defect held. A relaxation stops, often at its first step in the second functional, once it is predicted to gain under 4 meV more in the first or 8 meV in the second, and that gain is counted. One that runs out of steps may have up to 50 meV left. The size correction (after Kumagai and Oba) uses a static permittivity of 3.3 to 8.5 by axis. Of three sites it is on the one that is lowest at a charge of +1, by 0.60 and 0.66 eV in PBEsol. Its other charges were started only there, and on another site its levels may differ. Of the four sites that O has, only three were calculated.", "Aligned by the mean electrostatic potential, HSE06's valence-band top lies 0.76 eV below r²SCAN+rVV10's, and its conduction-band bottom 0.34 eV above r²SCAN+rVV10's, whose gap is 1.18 eV with the supercell's settings. Unless it is said below, a deep level stays put while those edges move, so its depth changes by that edge's shift.", "The formation energies and levels are from single points in our DFT code with r²SCAN+rVV10, at the same k-point, on the structures that VASP relaxed: the perfect cell's and the defect's at a charge of +1. The elements' energies are our DFT code's too, as the chemical potentials are. The structures, the spins, the orbitals that decide which states count, the trapped electron's binding and the band masses are VASP's. So are r²SCAN's own gap and band edges above.", "The level (+1/0) isn't settled: at a charge of 0, the search for a trapped electron found only one that has at most a quarter of its orbital on any one atom, and whose depth this method can't give. It isn't known whether the defect can turn negative.", "At a charge of +1, it has 1 C at 1.32 Å, where O had 1 C at 1.22 Å.", "By these energies the crystal can't form from H₂, N₂ and O₂ at 1000 K and 1 bar (−0.71 eV for H, −1.03 eV for N and −1.10 eV for O), so, of the growths that its competing phases allow, the one that needs the least of those gases is taken, whether or not it is the best. These energies put the crystal 295 meV per atom above its competing phases of other formulas, so it is taken as level with them, which narrows the chemical potentials' range or fixes them.", "At a charge of −1 the extra electrons spread widely from each of the search's usual starting structures that settled in PBEsol, whose conduction band lies too low. A DX centre isn't ruled out.", "These further numbers aren't settled. At a charge of 0 the search for a trapped electron found one that is bound by 0.82 eV, but only 12% of it lies on its leading atom. The distortion that traps the electron costs 0.30 eV, so that its light would peak at 1.17 eV.", "These numbers aren't settled, and are only for information. With the Fermi level at the valence-band top, the formation energy came out at 1.92 eV or less at a charge of 0. A bound isn't a run's energy, but that of the next charge with a weakly bound carrier added.", "With the Fermi level less than 0.12 eV above the valence-band top its energy is below zero, so it would form until it had pushed the Fermi level back. No growth is in equilibrium with so unstable a crystal. Its own atoms' chemical potentials are on average 0.30 eV higher than those that are used, and one element's may be many times that, which would shift the formation energies, but not the levels.", "At one or more charges, the potentials at the distant atoms, on which the correction for the supercell's size is aligned, disagree among themselves. So that correction is unusually uncertain there, and the values that it's likeliest to spoil aren't given.", "The remaining notes are on the crystal's structure and ground state.", "Its volume ends 6% smaller than in the measured structure from which it began. The calculation leaves out thermal and zero-point expansion.", "In our tests on crystals of molecules, so narrow a gap in r²SCAN+rVV10 was typically 25 to 40% narrower than HSE06's, which may itself be too narrow."]}, "run_times": {"this_property": ["Our DFT code, r²SCAN single point, 2 runs (44 atoms): 5 s (32 k-points) and 15 s (108 k-points) on 16 vCPUs (AMD EPYC).", "Our DFT code, r²SCAN single point with band energies, 3 runs (44 atoms): from 5 s (48 k-points, bands at 4 k-points) to 20 s (32 k-points, bands at 106 k-points) on 16 vCPUs (AMD EPYC), summing to 37 s.", "Our DFT code, HSE06 single point with band energies (44 atoms, 48 k-points, bands at 2 k-points): 3.6 min on 32 vCPUs (Intel Xeon).", "Our DFT code, r²SCAN DFPT Γ-point phonons, permittivity and Born charges with their ground state (44 atoms, 60 k-points, further k-points of its own for the field's response): 96 s on 16 vCPUs (AMD EPYC).", "pydefect, finite-size charge corrections, 18 runs: 2 to 4 s each on 4 vCPUs, summing to 54 s.", "Our DFT code, r²SCAN+rVV10 single point, 2 runs (132 atoms, 1 k-point): 37 s (charged cell) and 42 s on 4 vCPUs (Intel Xeon).", "Our DFT code, r²SCAN+rVV10 single point with band energies (44 atoms, 48 k-points, bands at 4 k-points): 75 s on 4 vCPUs (Intel Xeon).", "Its runs, timed or not, include those on the perfect crystal, and any on an element, but not those behind its hull of competing phases."]}}